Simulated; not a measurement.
{"formula": "CaMg2Ga", "space_group": "P4/nmm", "property": "Bader charges", "method": {"name": "r²SCAN, with Bader's analysis of the density", "program": "our DFT code", "known_error": "In our tests on over 100 crystals, our DFT code's and VASP's mean charges of an element differed by 0.01 e in the median, and by about 0.3 e at most, in perchlorates, where our DFT code's match a calculation with all the electrons."}, "notes": ["Sites are numbered by element in the order of the structure's list, and are given only where an element's atoms differ by 0.05 e or more.", "A Bader charge is not an oxidation state: in a salt it's usually smaller, and in an alloy it also counts how the atoms share the space.", "Our own script averages the atoms' charges, and gives any maximum of the density on a bond between two like atoms of a non-metal or metalloid to those atoms.", "Electrons between the atoms, as in an electride, count as an atom's unless the density has a maximum there."], "caution": "The crystal's structure or ground state is in some doubt; see the notes after the results.", "values": {"mean_charges_e": {"Ca": 1.32, "Mg": 0.74, "Ga": -2.79}, "charges_of_unlike_sites_e": {"Mg1": 1.36, "Mg2": 0.11}, "mean_basin_volumes_Å3": {"Ca": 16.1, "Mg": 18.2, "Ga": 46.4}}, "structure": {"origin_choice": 2, "cell": {"a": 4.248, "c": 10.966}, "sites": [["Ca", "2c", 0.25, 0.25, 0.2536], ["Mg", "2a", 0.75, 0.25, 0], ["Mg", "2c", 0.25, 0.25, 0.57], ["Ga", "2c", 0.25, 0.25, 0.8304]], "relaxed_in": "r²SCAN", "starting_structure": "a calculated one from the Alexandria database"}, "ground_state": {"method": "r²SCAN", "program": "our DFT code", "energy_above_hull_meV_per_atom": 41, "magnetic_order": "none"}, "notes_on_the_results": {"notes": ["The remaining notes are on the crystal's structure and ground state.", "The crystal lies 41 meV per atom above another structure of this formula, one from Alexandria in space group Cmcm."]}, "run_times": {"this_property": ["Our DFT code, r²SCAN single point with Bader charges (8 atoms, 432 k-points): 22 s on 4 vCPUs (Intel Xeon)."]}}